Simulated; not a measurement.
{"step": "Ni(CH2CHCH2)(Cp)* → Ni(CH2CHCH2)* + (Cp)*", "covered_by": "(Cp)*, 3 in the cell, or 1.9 a nm²", "abbreviations": {"Cp": "cyclopentadienyl, C5H5"}, "face": "NiSi(111)", "about": "Part of a network of reactions for the thermal atomic layer deposition of NiSi on itself. The slab was cut from the crystal at rev-vdW-DF2's lattice (a = 5.156, b = 3.364, c = 5.600 Å), and is 8.2 Å thick, with its lowest 57% of atoms held and Ni and Si outermost. In rev-vdW-DF2 it had the lowest surface energy, by only 1 to 3%, of 39 endings of 9 low-index faces that aren't polar, each in its smallest cell, at chemical potentials midway between those of the film's equilibria with its two neighbouring solids. In rev-vdW-DF2's tests of this slab with Cl, CO and an adatom, a finer k-mesh than the energies' moved an energy of adsorption by up to 0.01 eV (0.8%), a wider cell (where the site was the same) by 0.009 eV (0.7%), and more held layers by 0.03 eV (2.3%), where the percentages are of those energies' mean size.", "method": "Plane-wave PAW DFT in our DFT code. rev-vdW-DF2 made the structures and vibrations, from starts that learned potentials proposed, and r²SCAN+rVV10, optB88-vdW and RPBE are single points on those structures. optB88-vdW is close kin to rev-vdW-DF2, so their agreement shows little. RPBE has no dispersion, so it binds large fragments too weakly, to the slab and to each other. A star marks what is adsorbed. Energies are electronic, with no zero-point energy unless they say so. PET-MAD ran with D3 dispersion. The slab is Ni56Si64, with its lowest 68 atoms held, in a cell of 1.54 nm² by 27.5 Å, with a dipole correction. Its k-mesh is 2×2 shifted for structures and 3×3 shifted for energies, which are extrapolated from a Gaussian smearing of 0.2 eV. Each energy had a search for lower electronic states. rev-vdW-DF2's also tested for a magnet, and the other methods have spin only where it found one. In a bond or a structure the slab's atoms are marked (s) and the layer's (l), and z is from the slab's highest atom under the layer alone. Atoms count as bonded within 1.22 times the sum of their covalent radii plus 0.1 Å, and hollows of different stacking aren't told apart. Wavenumbers are with the slab held still, so by the reduced mass the stretch of a bond to one of its atoms is too low, by up to about half where that atom is much the lighter. The layer is held still too, so the stretch of a heavy atom's bond to one of its light atoms can be several times too low. The layer's copies are spectators, and whatever the equation names is added to them. Every structure has that same count, which stay whole on the slab but are arranged anew, and its energy is taken against the layer alone, as its own search arranged it, which needn't be the lowest way. What is added can squeeze the spectators into the rest of a small cell, which can cost more than on a wide face at this coverage. Only a metal atom that is added, bare or in a complex, may bond to spectators, and not if one of its ligands is their like. Any other bond to one counts as another species, and so as another step. Whether such a layer would form, or last at a process's temperature, isn't tested here. Each reactant and product is at its lowest found, in a cell of its own with the whole layer. But Ni(CH2CHCH2)(Cp)* was sought by landing the free molecule, so a lower form may lie behind a barrier. A path may pass through such a form, and the values still count from the given one.", "the_layer_alone_in_rev-vdW-DF2": {"copies_by_their_bonds": {"C to 1 Si (×3)": 3}}, "search": "The learned potential PET-MAD began 32 scans, tried tops in 80 further arrangements of the spectators, and refined the lowest. DFT tried 1 of its lowest paths, and a lower one may exist. Moves between sites, of the spectators too, are taken to be faster than the step.", "known_errors": ["Against 15 barriers of small molecules on Ru, Rh, Ir and NiAl, derived from measurements (three are those of functionals that match molecular beams, one of them RPBE), the mean absolute error was 0.41 eV (46% of the mean size) in rev-vdW-DF2, 0.50 (55%) in r²SCAN+rVV10, 0.35 (39%) in optB88-vdW and 0.16 (18%) in RPBE. On average rev-vdW-DF2 put the 7 from the gas 0.56 eV (77%) too low, the 5 splittings on the surface 0.29 eV (31%) too low and the 3 recombinations 0.28 eV (22%) too high. In rev-vdW-DF2, 29 differences between them of over 0.2 eV (0.87 on average) were 58% off, and 86% had the right sign. So rev-vdW-DF2 missed our pass mark (0.2 eV and 25%, with differences under 50% off and 85% right in sign). RPBE met it. Trends between faces are barely tested. No measured case had a halogen, a precursor or a large ligand, or was on Mo or a silicide.", "In all 26 whole reactions that were checked against tabulated enthalpies (of metal halides, carbonyls and RuO₄), all four methods put the way from the gaseous precursor to the film too far uphill, by a mean 1.6 to 1.9 eV a molecule (47% to 57% of the mean size). Their spread doesn't show this error, and how it's shared among the steps is unknown.", "That check is of clean faces. Among spectators only two values were checked, water's binding among O on Ru and CO's barrier to burning among O on Rh (with 0.44 of a layer, against the measured 0.5), and the mean absolute error was 0.18 eV (20% of the mean size) in rev-vdW-DF2, 0.33 (37%) in r²SCAN+rVV10, 0.18 (21%) in optB88-vdW and 0.27 (30%) in RPBE. These are too few for a pass.", "A lower arrangement may exist. A fragment that is no step's reactant has seldom had such a start.", "Of 161 random states and tops on covered faces, a search twice as long from another seed found one lower by over 0.1 eV for 29 (18%), by 1.12 eV at most, and only a higher one for 25. It found one for 1 of the 2 that had none.", "In 14 random cases with no spin in the narrower cells, VASP's r²SCAN+rVV10 gave the saddles' heights over their two ends within 0.008 eV of this program's on average (1.0% of their mean size), and 0.04 eV at worst."], "outcome": "The top is a saddle that was converged on DFT's forces, with a negative curvature along its mode. DFT relaxations from its two sides gave the structures before and after it. Those could stop at 0.05 eV/Å, so either may be a shelf and no true minimum.", "top_above_the_reactants_eV": {"covered": {"rev-vdW-DF2": 0.81, "r²SCAN+rVV10": 0.91, "optB88-vdW": 0.73, "RPBE": 0.59, "range": "0.32 eV, 42% of their mean size (0.18 eV without RPBE)"}, "clean": {"rev-vdW-DF2": 0.38, "r²SCAN+rVV10": 0.4, "optB88-vdW": 0.41, "RPBE": 0.43}}, "top_above_the_free_molecule_eV": {"covered": {"rev-vdW-DF2": -1.17, "r²SCAN+rVV10": -1.27, "optB88-vdW": -1.44, "RPBE": 0.37, "range": "1.81 eV, 170% of their mean size (0.27 eV without RPBE)", "signs": "differ, but only by RPBE's"}, "clean": {"rev-vdW-DF2": -1.54, "r²SCAN+rVV10": -1.75, "optB88-vdW": -1.63, "RPBE": -0.14}}, "entrance": "PET-MAD pressed the molecule through the layer onto the slab and lifted it off in several ways, and DFT relaxed only the highest point of the lowest one or two, with the height of its centre held and springs that keep its bonds from stretching far, which can raise it. A point whose layer then moved by over 0.8 Å is passed over, so the easiest way in may be lower. It lay 4.2 Å from the slab, and at -0.37 eV against the free molecule in rev-vdW-DF2. So no clear barrier over the gas was seen, but the potential may hide one further in. The layer moved by up to 0.6 Å in that relaxation, so a point further in may lie higher.", "rates": {"about": "By transition-state theory, at kT/h over the highest in free energy of the top and the two sides, with no tunnelling, diffusion or count of equivalent paths. Where two fragments meet, a constant is per site, and is to be multiplied by both coverages. The adsorbate's atoms vibrate harmonically on a rigid slab, with imaginary modes and those under 50 cm⁻¹ raised to that, which understates the entropy of what is loosely bound. They leave out the layer's own vibrations and the entropy of its arrangements. The products apart have no energy here, so no rise to them is counted.", "°C": [200, 300, 400], "forward": {"rev-vdW-DF2_zero_point_change_to_the_top_eV": -0.1, "rev-vdW-DF2_prefactor_over_the_top_at_300_°C_per_s": "6.8e+13", "log10_rate_constant_per_s": {"rev-vdW-DF2": [6.2, 7.6, 8.7], "r²SCAN+rVV10": [5.2, 6.8, 7.9], "optB88-vdW": [7.1, 8.4, 9.3], "RPBE": [8.5, 9.6, 10.3], "range": [3.3, 2.8, 2.4], "range_without_RPBE": [1.9, 1.6, 1.4]}}, "from_the_gas": {"about": "Of an ideal gas that is trapped at every collision, and then either leaves or takes this step, on 15 sites a nm². It assumes a free way to where the path begins, which may be a ready hole in the layer, so the real chance may be orders of magnitude lower.", "collisions_per_site_and_s_at_10_Pa": [6300.0, 5700.0, 5300.0], "log10_chance_per_collision_if_the_way_in_is_free": {"rev-vdW-DF2": [0.0, 0.0, 0.0], "r²SCAN+rVV10": [0.0, 0.0, 0.0], "optB88-vdW": [0.0, 0.0, 0.0], "RPBE": [-8.7, -7.9, -7.3], "range": [8.7, 7.9, 7.3], "range_without_RPBE": [0.0, 0.0, 0.0]}}}, "in_rev-vdW-DF2": {"apart": {"Ni(CH2CHCH2)(Cp)*": "Ni to 1 Si; C to 1 Si"}, "along_the_path": {"before": {"eV_against_the_top_on_the_structures_mesh": -0.51, "parting_Ni1–C14_Å": 2.14, "bonded": "Ni to 2 Si; C to 1 Si"}, "top": {"eV_against_the_top_on_the_structures_mesh": 0.0, "parting_Ni1–C14_Å": 3.46, "bonded": "Ni to 2 Ni and 3 Si; C to 1 Si"}, "after": {"eV_against_the_top_on_the_structures_mesh": -0.04, "parting_Ni1–C14_Å": 3.82, "bonded": "Ni to 2 Ni and 3 Si; C to 1 Si"}}, "at_the_top": {"bonds_to_the_slab_Å": {"Ni1–Si(s)": [2.17, 2.24, 2.36], "Ni1–Ni(s)": [2.53, 2.58], "C2–Si(s)": [2.0]}, "own_bonds_Å": {"Ni1–C5": 2.04, "C2–C5": 1.49, "Ni1–C7": 2.14, "C5–C7": 1.39, "C10–C12": 1.42, "C12–C14": 1.4, "C14–C16": 1.44, "C10–C18": 1.42, "C16–C18": 1.4}, "bader_charge_e": -1.19, "bader_charges_e": {"Ni1": -0.17, "C2": -0.54, "C5": -0.11, "C7": -0.13, "C10": -0.07, "C12": -0.09, "C14": -0.1, "C16": -0.1, "C18": -0.09}, "work_function_eV": {"the_layer_alone": 3.72, "with_it": 4.46}, "wavenumbers_cm-1": "33i 56 72 80 88 104 121 143 152 166 179 205 318 388 411 482 562 572 635 659 674 703 712 718 768 798 831 866 892 918 959 989 990 1014 1026 1033 1124 1149 1215 1225 1254 1263 1365 1383 1402 1442 1498 2933 3025 3048 3066 3094 3101 3112 3121 3129 3130", "to_the_nearest_spectators_Å": ["H15–H(l) 2.04", "H3–H(l) 2.04", "H17–H(l) 2.14"], "structure_Å": "Ni1 0.00 0.00 0.97; C2 2.25 0.25 2.11; H3 2.85 1.16 2.23; H4 2.82 -0.62 2.49; C5 0.91 0.37 2.75; H6 0.58 1.36 3.09; C7 0.11 -0.74 2.97; H8 -0.85 -0.64 3.49; H9 0.53 -1.74 2.87; C10 -3.06 0.63 4.94; H11 -3.15 0.56 6.02; C12 -2.45 1.69 4.22; H13 -2.00 2.58 4.67; C14 -2.54 1.39 2.85; H15 -2.19 2.00 2.02; C16 -3.21 0.13 2.72; H17 -3.40 -0.38 1.78; C18 -3.53 -0.33 4.00; H19 -4.04 -1.26 4.26; Ni(s) 0.42 0.16 -1.58; Si(s) -0.69 1.74 -0.26; Si(s) -1.31 -1.22 -0.25; Ni(s) 0.82 -2.04 -0.28; Si(s) 2.21 -0.13 0.14; H(l) -1.96 3.87 2.77; H(l) 3.72 2.99 1.98; H(l) -3.79 -2.38 2.42"}}, "notes": ["Some of the clean face's values are from a cell of another width.", "On the clean face, the reactants are still whole on both sides of the saddle, so it only changes how they're bound."], "run_times": ["a search for a fragment's layers with the learned potential PET-MAD (200 atoms): 3,803 s on 16 vCPUs (AMD EPYC).", "anneals by molecular dynamics, and relaxations with a learned potential, and not DFT (150 atoms): 98 s on one shared H100.", "relaxations with a learned potential, and not DFT (150 atoms): 2 s on one shared H100.", "rev-vdW-DF2 relaxation of a slab in our DFT code, 4 runs (150 atoms): 101 to 175 s each on 16 vCPUs (AMD EPYC).", "rev-vdW-DF2 single point on a slab in our DFT code, with a search for lower electronic states, 3 runs (150 to 169 atoms): 179 to 1,102 s each on 16 vCPUs (AMD EPYC, Intel Xeon).", "a search for a fragment's poses with the learned potential PET-MAD (139 atoms): 1,915 s on 16 vCPUs (Intel Xeon).", "a search for a step's saddles with the learned potential PET-MAD, 2 runs (139 to 169 atoms): 3,029 to 3,126 s each on 16 vCPUs (AMD EPYC, Intel Xeon).", "a search for a fragment's poses among spectators with the learned potential PET-MAD (169 atoms): 4,099 s on 16 vCPUs (Intel Xeon).", "rev-vdW-DF2 search for a saddle and its ends in our DFT code, with the learned potential PET-MAD choosing the steps (169 atoms): 1,465 s on 16 vCPUs (AMD EPYC).", "r²SCAN+rVV10 single point on a slab in our DFT code, with a search for lower electronic states, 2 runs (150 to 169 atoms): 298 to 307 s each on 16 vCPUs (AMD EPYC).", "optB88-vdW single point on a slab in our DFT code, with a search for lower electronic states, 2 runs (150 to 169 atoms): 88 to 423 s each on 16 vCPUs (AMD EPYC, Intel Xeon).", "RPBE single point on a slab in our DFT code, with a search for lower electronic states, 2 runs (150 to 169 atoms): 64 to 218 s each on 16 vCPUs (AMD EPYC, Intel Xeon).", "rev-vdW-DF2 force constants of an adsorbate by finite differences in our DFT code, 4 runs (169 atoms): 1,366 to 3,386 s each on 16 vCPUs (Intel Xeon)."]}